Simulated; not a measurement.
{"formula": "Ta2NbMo", "space_group": "F-43m", "property": "optical response and colour of a metal", "method": {"name": "r²SCAN", "program": "dft", "known_error": "In our tests on 21 metals, its reflectance near 633 nm missed the measured one by 4 percentage points in the median, but by 19 to 28 in copper, TiN and AuAl₂, and in an earlier test by 38 in VN."}, "notes": ["The spectrum is that of independent particles, without local fields or spin–orbit coupling. The free electrons' damping isn't calculated, but taken as 0.1 eV. The transitions between bands are smeared by 0.1 eV, and their lifetimes, which would smooth peaks and dips, are left out.", "A reflectance is a flat surface's at normal incidence, and the colour is that of its mirror reflection in daylight. They and ε are means over polarisations. The film is free-standing and has that mean ε, and the sunlight is AM1.5G. The sphere is far smaller than the wavelength, and a value for a range is a mean over photon energy. The dip is the lowest clear local minimum from 390 to 750 nm, and its place is only rough.", "The lowest plasmon is taken as the first energy at which ε₁ rises through zero with an ε₂ under 2, or under 5 if that zero is sharp. The strongest peak of energy loss can lie far higher. Over 8 eV ε₁ often grazes zero, so the plasmon can be many eV wide, and another zero could have counted. Its energy hasn't been tested against measurement."], "caution": "The crystal's structure or ground state is in some doubt; see the notes after the results.", "values": {"unscreened_plasma_energy_of_free_electrons_eV": 8.36, "lowest_plasmon_eV": 14.33, "interband_onset_eV": null, "reflectance_percent": {"450 nm": 53, "550 nm": 55, "633 nm": 53, "650 nm": 54}, "permittivity_at_633_nm": {"ε1": -0.35, "ε2": 19}, "dip_in_reflectance": {"wavelength_nm": 440, "reflectance_percent": 53}, "interband_ε2": {"0.5 eV": 48, "0.75 eV": 18, "1 eV": 8.9, "1.25 eV": 10, "1.5 eV": 15, "2 eV": 18, "3 eV": 22, "5 eV": 19}, "plasmonic_quality_−ε1/ε2_at_633_nm": 0.02, "colour_CIELAB": {"L*": 79, "a*": -2, "b*": 1, "C*": 2}, "sunlight_absorbed_by_an_opaque_piece_percent": 33, "daylight_through_a_10_nm_film_percent": 21, "absorption_of_a_small_sphere_in_water_um2_per_um3": {"400 to 700 nm": 12, "700 to 1350 nm": 5.1}, "mean_interband_ε2_from_800_to_2500_nm": 16}, "structure": {"cell": {"a": 6.518}, "sites": [["Ta", "4a", 0, 0, 0], ["Ta", "4c", 0.25, 0.25, 0.25], ["Nb", "4b", 0.5, 0.5, 0.5], ["Mo", "4d", 0.75, 0.75, 0.75]], "relaxed_in": "r²SCAN", "starting_structure": "a calculated one from the Open Quantum Materials Database"}, "ground_state": {"method": "r²SCAN", "program": "dft", "energy_above_hull_meV_per_atom": 66, "magnetic_order": "none"}, "notes_on_the_results": {"notes": ["The mean ε₁ first rises through zero at 1.98 eV, but with an ε₂ of 19 that is too damped to count as a plasmon. The lowest zero that is sharp, or has little loss, is the plasmon at 14.33 eV.", "Up to 8 eV, the mean ε₂ of the transitions between bands has local peaks of 22 at 3.0 eV and 21 at 5.1 eV. It is already over 1 at 0.3 eV, the lowest energy that is looked at, so no onset is given. A clear window, in which it stays under 1 just above the plasmon, is looked for only where the plasmon lies under 5 eV.", "Between 0.5 and 5 eV, a small sphere of it in water absorbs with its most prominent peak at 4.12 eV, where its cross-section for each volume is 35 μm² per μm³ and ε is −0.60 + 12i. The sphere's plasmon needs ε₁ near −3.5 and a small ε₂.", "The remaining notes are on the crystal's structure and ground state.", "Another structure of this formula, one from Alexandria in space group P4/mmm, lies 41 meV per atom below the crystal."]}, "run_times": {"this_property": ["r²SCAN single point with independent-particle optics (4 atoms, 1,024 k-points, 70 bands, k·p interpolation between the k-points): 30 s on 4 vCPUs (Intel Xeon)."]}}